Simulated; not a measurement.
{"formula": "Zn8Se7S", "space_group": "F-43m", "property": "core-level binding energy in X-ray photoemission", "of": {"line": "Se 3d5/2"}, "method": {"name": "HSE06 without the valence electrons' spin–orbit coupling, with a core electron taken out of one atom in a supercell of 64 atoms, and the valence electrons relaxed (ΔSCF)", "program": "dft", "known_error": "In our tests without moments, this calculation in HSE06 put 15 measured lines of elements past Ti too low by 0.4 to 2.8 eV, so only differences between one element's crystals should be set against measurements."}, "notes": ["The hole leaves the supercell charged. The DFT code adds 0.29 eV for its periodic images, with the electrons' permittivity of 6.3 that it gives in r²SCAN.", "Counted from the valence band's top, an energy tells as much of that top as of the atom's charge, and a spectrum that is counted from the Fermi level would lie higher.", "The sites of Se are numbered as the structure lists them, and a value without a site is the mean over its atoms.", "The energies are the calculation's own, with no measured line to set their scale. In the supercell, the DFT code's search for a lower state of the electrons was off. Satellites, vibrations and surfaces are left out.", "The remaining notes are on the crystal's structure and ground state.", "The gap in r²SCAN is typically 20 to 30% too narrow, by our tests."], "values": {"binding_energy_from_the_valence_band_top_eV": 52.53, "binding_energy_from_the_valence_band_top_by_site_eV": {"Se1": 52.5, "Se2": 52.54}, "counted_from": "the valence band's top"}, "structure": {"cell": {"a": 11.264}, "sites": [["Zn", "16e", 0.1252, 0.1252, 0.1252], ["Zn", "16e", 0.6216, 0.6216, 0.6216], ["Se", "4a", 0, 0, 0], ["Se", "24g", 0.5006, 0.25, 0.25], ["S", "4b", 0.5, 0.5, 0.5]], "relaxed_in": "r²SCAN", "starting_structure": "an ordered model of a disordered alloy, made by putting other elements into a structure from the Materials Project or the Crystallography Open Database and relaxing it with the learned potential PET-OMat"}, "ground_state": {"method": "r²SCAN", "program": "dft", "energy_above_hull_meV_per_atom": 5, "magnetic_order": "none"}, "notes_on_the_results": {"notes": ["The same calculation in plain r²SCAN gives a mean of 53.89 eV. Part of that difference is the core's own, and alike in all of the element's crystals."]}, "run_times": {"this_property": ["HSE06 single point (16 atoms, 32 k-points): 41 s on 16 vCPUs (AMD EPYC).", "r²SCAN DFPT permittivity and Born charges with their ground state (16 atoms, 4×4×4 k-mesh, further k-points of its own for the field's response): 31 s on 16 vCPUs (AMD EPYC).", "pydefect, image-charge correction: 2 s on 4 vCPUs (AMD EPYC).", "HSE06 ΔSCF core-level binding energy from a ground state and a spin-polarised core-hole run, 2 runs (64 atoms, 2×2×2 k-mesh): 43 to 72 min each on 32 vCPUs (Intel Xeon).", "r²SCAN single point (16 atoms, 32 k-points): 14 s on 4 vCPUs (Intel Xeon).", "r²SCAN ΔSCF core-level binding energy from a ground state and a spin-polarised core-hole run, 2 runs (64 atoms, 2×2×2 k-mesh): 2.1 to 2.5 min each on 16 vCPUs (AMD EPYC).", "Together these used 63 vCPU-hours."]}}